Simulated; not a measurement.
{"formula": "HfO2", "space_group": "Pca2_1", "property": "core-level binding energy in X-ray photoemission", "of": {"line": "Hf 4f7/2"}, "method": {"name": "HSE06 without the valence electrons' spin–orbit coupling, with a core electron taken out of one atom in a supercell of 48 atoms, and the valence electrons relaxed (ΔSCF)", "program": "dft", "known_error": "In our tests without moments, this calculation in HSE06 put 15 measured lines of elements past Ti too low by 0.4 to 2.8 eV, so only differences between one element's crystals should be set against measurements."}, "notes": ["The hole leaves the supercell charged. The DFT code adds 0.55 eV for its periodic images, with the electrons' permittivity of 4.6 to 4.8 that it gives in r²SCAN.", "Counted from the valence band's top, an energy tells as much of that top as of the atom's charge, and a spectrum that is counted from the Fermi level would lie higher.", "The energies are the calculation's own, with no measured line to set their scale. In the supercell, the DFT code's search for a lower state of the electrons was off. Satellites, vibrations and surfaces are left out.", "The remaining notes are on the crystal's structure and ground state.", "The gap in r²SCAN is typically 20 to 30% too narrow, by our tests."], "values": {"binding_energy_from_the_valence_band_top_eV": 13.66, "counted_from": "the valence band's top"}, "structure": {"cell": {"a": 5.247, "b": 5.031, "c": 5.06}, "sites": [["Hf", "4a", 0.0325, 0.233, 0], ["O", "4a", 0.133, 0.43, 0.3602], ["O", "4a", 0.2321, 0.9611, 0.7499]], "relaxed_in": "r²SCAN", "starting_structure": "a calculated one from the Materials Project"}, "ground_state": {"method": "r²SCAN", "program": "dft", "energy_above_hull_meV_per_atom": 20, "magnetic_order": "none"}, "notes_on_the_results": {"notes": ["The same calculation in plain r²SCAN gives 14.95 eV. Part of that difference is the core's own, and alike in all of the element's crystals.", "The remaining notes are on the crystal's structure and ground state.", "The crystal lies 20 meV per atom above another structure of this formula, a measured one (COD 1528988) in space group P2_1/c."]}, "run_times": {"this_property": ["HSE06 single point (12 atoms, 32 k-points): 16 s on 16 vCPUs (AMD EPYC).", "r²SCAN DFPT permittivity and Born charges with their ground state (12 atoms, 96 k-points, further k-points of its own for the field's response): 10 s on 16 vCPUs (AMD EPYC).", "pydefect, image-charge correction: 2 s on 4 vCPUs (AMD EPYC).", "HSE06 ΔSCF core-level binding energy from a ground state and a spin-polarised core-hole run (48 atoms, 2×2×2 k-mesh): 24 min on 16 vCPUs (AMD EPYC).", "r²SCAN single point (12 atoms, 32 k-points): 7 s on 4 vCPUs (AMD EPYC).", "r²SCAN ΔSCF core-level binding energy from a ground state and a spin-polarised core-hole run (48 atoms, 2×2×2 k-mesh): 52 s on 16 vCPUs (AMD EPYC).", "Together these used 6.7 vCPU-hours."]}}